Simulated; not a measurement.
{"formula": "Ni4Zn", "space_group": "I4/m", "property": "magnetic moments under pressure", "method": {"name": "r²SCAN, from cells of slightly less and more volume with the shape and atoms relaxed, at 0 K", "program": "dft", "known_error": "In our tests of r²SCAN on three strongly magnetic metals, the net moment's fall with pressure was within 12% of the measured one in two of them, but three times too small in YFe₂, and in 29 crystals whose d ln m/d ln V was 1 or more, another meta-GGA found no magnetic order in half, and typically differed by a factor of two in the rest."}, "notes": ["The remaining notes are on the crystal's structure and ground state.", "r²SCAN can give a metal moments that are too large, or that the real one lacks, and can choose the wrong order."], "structure": {"cell": {"a": 5.567, "c": 3.522}, "sites": [["Ni", "8h", 0.1964, 0.4008, 0], ["Zn", "2a", 0, 0, 0]], "relaxed_in": "r²SCAN", "starting_structure": "a calculated one from the Alexandria database"}, "values": {"log_moment_slope_with_log_volume": 1.39, "hydrostatic_bulk_modulus_GPa": 195}, "ground_state": {"method": "r²SCAN", "program": "dft", "energy_above_hull_meV_per_atom": 19, "magnetic_order": "ferromagnetic"}, "notes_on_the_results": {"notes": ["With 2% less and more volume (steps of 0.02 in ln V), and the shape and atoms relaxed, in the same magnetic order, the pressure changes by +4.09 and −3.71 GPa, which is a bulk modulus of 195 GPa. Each 1% of volume changes a by 0.33% and c by 0.34%.", "The integral of the spin density's size, which is 0.55 μB per atom, changes by −2.79% when squeezed and by +2.75% when stretched, so d ln m/d ln V is 1.39. The net moment changes by −0.054 and +0.053 μB per formula unit."]}, "run_times": {"this_property": ["r²SCAN relaxation in a fixed cell, 5 runs (5 atoms, 2,048 k-points, spin-polarised): from 11 s (3 steps) to 19 s (2 steps) on 16 vCPUs (AMD EPYC), summing to 69 s."]}}